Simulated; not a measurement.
{"formula": "CaAlGe2", "space_group": "P-3m1", "property": "optical response and colour of a metal", "method": {"name": "r²SCAN", "program": "dft", "known_error": "In our tests on 21 metals, its reflectance near 633 nm missed the measured one by 4 percentage points in the median, but by 19 to 28 in copper, TiN and AuAl₂, and in an earlier test by 38 in VN."}, "notes": ["The spectrum is that of independent particles, without local fields or spin–orbit coupling. The free electrons' damping isn't calculated, but taken as 0.1 eV. The transitions between bands are smeared by 0.1 eV, and their lifetimes, which would smooth peaks and dips, are left out.", "A reflectance is a flat surface's at normal incidence, and the colour is that of its mirror reflection in daylight. They and ε are means over polarisations. The film is free-standing and has that mean ε, and the sunlight is AM1.5G. The sphere is far smaller than the wavelength, and a value for a range is a mean over photon energy.", "The lowest plasmon is taken as the first energy at which ε₁ rises through zero with an ε₂ under 2, or under 5 if that zero is sharp. The strongest peak of energy loss can lie far higher. Over 8 eV ε₁ often grazes zero, so the plasmon can be many eV wide, and another zero could have counted. Its energy hasn't been tested against measurement."], "structure": {"cell": {"a": 4.122, "c": 11.983}, "sites": [["Ca", "2c", 0, 0, 0.2012], ["Al", "2d", "1/3", "2/3", 0.424], ["Ge", "2d", "1/3", "2/3", 0.0423], ["Ge", "2d", "1/3", "2/3", 0.643]], "relaxed_in": "r²SCAN", "starting_structure": "a calculated one, made by putting other elements into a structure from the Materials Project or the Crystallography Open Database and relaxing it with the learned potential PET-OMat"}, "values": {"unscreened_plasma_energy_of_free_electrons_eV": 1.51, "least_unscreened_plasma_energy_over_polarisations_eV": 1.22, "polarisation_of_plasmon_and_onset": "across c", "lowest_plasmon_eV": 14.67, "interband_onset_eV": null, "reflectance_percent": {"450 nm": 48, "550 nm": 46, "633 nm": 44, "650 nm": 44}, "permittivity_at_633_nm": {"ε1": 21, "ε2": 11}, "interband_ε2": {"0.5 eV": 2.7, "0.75 eV": 2.8, "1 eV": 3.3, "1.25 eV": 4.0, "1.5 eV": 6.9, "2 eV": 12, "3 eV": 25, "5 eV": 11}, "colour_CIELAB": {"L*": 74, "a*": 0, "b*": -3, "C*": 3}, "sunlight_absorbed_by_an_opaque_piece_percent": 57, "daylight_through_a_10_nm_film_percent": 24, "width_of_hyperbolic_range_eV": 0.0, "absorption_of_a_small_sphere_in_water_um2_per_um3": {"400 to 700 nm": 6.0, "700 to 1350 nm": 1.5}, "mean_interband_ε2_from_800_to_2500_nm": 3.8}, "ground_state": {"method": "r²SCAN", "program": "dft", "energy_above_hull_meV_per_atom": 14, "magnetic_order": "none"}, "notes_on_the_results": {"notes": ["The free electrons' plasma energy is 1.51 eV (1.6 across c and 1.2 along c). The plasmon is given for light polarised across c, where the crystal conducts best. That polarisation's ε₁ first rises through zero at 0.35 eV, but with an ε₂ of 7.6 that is too damped to count as a plasmon. The lowest zero that is sharp, or has little loss, is the plasmon at 14.67 eV.", "Up to 8 eV, the mean ε₂ of the transitions between bands has a local peak of 32 at 3.3 eV. For light polarised across c, the ε₂ of the transitions between bands is already over 1 at 0.3 eV, the lowest energy that is looked at, so no onset is given. A clear window, in which it stays under 1 just above the plasmon, is looked for only where the plasmon lies under 5 eV.", "At 633 nm, depending on the polarisation, it reflects 44% across c and 46% along c, a contrast of 2 points.", "The absorption of a small sphere of it in water has no strong, clear peak between 0.5 and 5 eV, but rises to 43 μm² per μm³ by 5 eV. The sphere's plasmon needs ε₁ near −3.5 and a small ε₂.", "From 3.36 eV to 4.34 eV, ε₁ is negative for one polarisation and positive for another. But to count as hyperbolic it has to be larger in size than ε₂ in both, and no such range is 0.05 eV wide. Within that stretch it comes nearest at 3.80 eV, where ε is −8.3 + 20i across c and 6.5 + 15i along c."]}, "run_times": {"this_property": ["r²SCAN single point with independent-particle optics (8 atoms, 432 k-points, 103 bands, k·p interpolation between the k-points): 70 s on 4 vCPUs (AMD EPYC)."]}}